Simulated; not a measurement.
{"reaction": "Mg(OMe)2 → Mg(OMe) + OMe", "what": "Loss of OMe from dimethoxomagnesium as a radical, in the gas", "ligands": {"OMe": "methoxo"}, "about": "Each species is calculated as one uncharged molecule in vacuum, in its lowest form found, whatever its form in a real solid, liquid or vapour. Molecules are chosen to fill series, and some have never been made.", "series": ["Loss of OMe from M(OMe)2 as a radical, in the gas", "Loss of X from MgX2 as a radical, in the gas", "Loss of OMe from Mg(OMe)Z as a radical, in the gas"], "method": {"program": "Our DFT code, in Gaussian basis sets, with all electrons and scalar relativity (X2C).", "structures": "Shapes, conformers and spins were searched with the learned potential OrbMol-v2. The lowest few of each spin were then relaxed in PBE0-D3(BJ), which also gave the harmonic vibrations. That used x2c-TZVPPall on C and H, and the energies' basis on other atoms.", "energies": "Single points on those structures, each with a search for lower electronic states, in x2c-TZVPPall (quadruple zeta from K on) with added diffuse functions, and with no counterpoise correction. Open shells are unrestricted, and so is a singlet where that lowers it. Each species has the spin that is lowest in ωB97M-V, which is the main method. ωB97M(2) is a double hybrid.", "CCSD(T)": "On restricted Hartree–Fock orbitals, in x2c-TZVPPall, plus MP2's change on going to x2c-QZVPPall with added diffuse functions. Hf to Hg instead have cc-pwCVTZ-PP and cc-pwCVQZ-PP, with core potentials. The valence is correlated, with any shells just under it, and the rest is frozen. It isn't extrapolated to a complete basis.", "ωB97M-V in PySCF": "A repeat in a second code, PySCF, on the same structures, in def2-TZVPPD, which has core potentials beyond Kr and otherwise no relativity.", "thermal_terms": "An ideal gas at 1 bar, of rigid rotors with PBE0-D3(BJ)'s unscaled harmonic vibrations. The entropy of modes under about 100 cm⁻¹ is damped by Grimme's formula. Only one conformer counts, so entropies and free energies of floppy molecules are rough. All the methods share these terms, and the spin–orbit shift.", "charges_and_bond_orders": "Intrinsic charges and spin populations come from our DFT code's own form of intrinsic atomic orbitals, and bond orders are Wiberg–Mayer indices in similar orbitals.", "spin_orbit_coupling": "Only degenerate radicals' first-order lowering is counted, from their PBE0 orbitals, or for a free atom from our DFT code's built-in PBE atom."}, "check_against_measurements": "This reaction counts as unchecked, as the check had too few cases like it. On 36 measured main-group bond enthalpies (nearly all to H, halogens or alkyls, and none of them to Ga or In), ωB97M-V is off by a mean of 10 kJ/mol (3.1%), and passes the marks that were set beforehand.", "check_of_the_search": "Of 139 random reactions that were searched again, with 2.5 times the effort and other random starts, 0 of 263 species and 2 of 32 saddles came out over 4 kJ/mol lower. The largest fall in a barrier was 41 kJ/mol (13%). The reaction enthalpies moved by a mean of 0.1 kJ/mol (0.04%). That leaves out 1 whose repeat hadn't ended.", "products_less_reactants": {"enthalpy_at_298_K_kJ_per_mol": {"ωB97M-V": 390.9, "PBE0-D3(BJ)": 360.8, "r²SCAN-D4": 361.1, "ωB97M(2)": 376.5, "CCSD(T)": 398.9, "ωB97M-V in PySCF": 390.9}, "agreement": "The 6 values agree on its sign. They span 38 kJ/mol, or 10% of ωB97M-V's.", "its_parts_kJ_per_mol": {"ωB97M-V electronic energy": 405.0, "spin–orbit shift": -0.8, "PBE0-D3(BJ) zero-point energy": -13.5, "heating to 298 K": 0.2}, "PBE0-D3(BJ)_entropy_at_298_K_J_per_mol_K": 150, "ωB97M-V_Gibbs_energy_at_1_bar_kJ_per_mol": {"298 K": 346, "500 K": 313, "700 K": 280}, "D3(BJ)_dispersion's_part_of_PBE0's_value_kJ_per_mol": 2.2}, "the_broken_bond_in_PBE0-D3(BJ)": {"ligand": "OMe", "distances_Å": {"Mg–O": 1.756}, "bond_order": 0.3, "relaxed_force_constant_N_per_m": 367, "ligand's_intrinsic_charge_e": -0.88, "ligand's_Bader_charge_e": -0.88, "electronic_energy_to_part_the_unrelaxed_fragments_kJ_per_mol": 379, "their_relaxation_afterwards_kJ_per_mol": {"the rest": 0, "the ligand": -5}}, "ceilings_on_the_rate": {"method": "A rough ceiling, as no path was searched: the equilibrium constant, times the rate at which the two products would rejoin if every collision of hard spheres 5 Å across did so, and at most kT/h. A barrier to rejoining, a change of spin or the need to line up makes the real rate lower, perhaps by powers of ten. It's the forward rate alone, in the high-pressure limit, so a small molecule at a reactor's pressure can be far slower, and a surface far faster. The rates aren't checked against measurements, and an error of 10 kJ/mol changes one 8-fold at 300 °C. The methods share their entropies, whose error can be tenfold too, and isn't in the spread.", "200 °C": {"log10_of_the_rate_per_s": {"ωB97M-V": -25.1, "PBE0-D3(BJ)": -21.8, "r²SCAN-D4": -21.8, "ωB97M(2)": -23.5, "CCSD(T)": -26.0}, "spread_across_methods_in_powers_of_ten": 4.2, "in_ωB97M-V": {"set_by": "the products' parting", "ΔH_kJ_per_mol": 390, "log10_of_the_prefactor_of_exp(−ΔH/RT)_per_s": 17.9}}, "300 °C": {"log10_of_the_rate_per_s": {"ωB97M-V": -17.5, "PBE0-D3(BJ)": -14.8, "r²SCAN-D4": -14.8, "ωB97M(2)": -16.2, "CCSD(T)": -18.2}, "spread_across_methods_in_powers_of_ten": 3.5, "in_ωB97M-V": {"set_by": "the products' parting", "ΔH_kJ_per_mol": 389, "log10_of_the_prefactor_of_exp(−ΔH/RT)_per_s": 17.9}}, "400 °C": {"log10_of_the_rate_per_s": {"ωB97M-V": -12.2, "PBE0-D3(BJ)": -9.9, "r²SCAN-D4": -9.9, "ωB97M(2)": -11.1, "CCSD(T)": -12.8}, "spread_across_methods_in_powers_of_ten": 3.0, "in_ωB97M-V": {"set_by": "the products' parting", "ΔH_kJ_per_mol": 388, "log10_of_the_prefactor_of_exp(−ΔH/RT)_per_s": 17.9}}}, "species": [{"species": "Mg(OMe)2", "name": "dimethoxomagnesium", "formula": "C2H6MgO2", "spin": "singlet", "starts_relaxed": {"by the learned potential": 32, "by DFT, until clearly higher": 1}, "in_PBE0-D3(BJ)": {"bonds_to_the_centre": [{"ligand": "OMe", "count": 2, "distances_Å": {"Mg–O": 1.756}, "bond_order": 0.3, "relaxed_force_constant_N_per_m": 367, "ligand's_intrinsic_charge_e": -0.88}], "angles_degrees": {"O–Mg–O": [180]}, "centre's_charge_e": {"intrinsic": 1.76, "Bader": 1.77}, "dipole_moment_D": 0.0, "highest_filled_level_eV": -7.08, "orbital_gap_eV": 5.99, "zero_point_energy_kJ_per_mol": 215.9, "entropy_at_298_K_J_per_mol_K": 360, "strongest_harmonic_infrared_bands_[cm⁻¹,km/mol]": [[163, 212], [759, 50], [1292, 806], [2966, 301], [3016, 272]], "atoms_Å": "Mg 0.000 0.000 0.000; C 2.349 -1.813 -1.004; O 1.318 -1.016 -0.562; H 2.229 -2.086 -2.061; H 3.322 -1.311 -0.909; H 2.413 -2.750 -0.434; C -2.350 1.814 0.997; O -1.318 1.016 0.560; H -2.094 2.881 0.938; H -3.260 1.667 0.399; H -2.614 1.603 2.043"}}, {"species": "Mg(OMe)", "name": "methoxomagnesium", "formula": "CH3MgO", "spin": "doublet", "⟨S²⟩_in_ωB97M-V": 0.75, "starts_relaxed": {"by the learned potential": 24, "by DFT, until clearly higher": 3}, "in_PBE0-D3(BJ)": {"bonds_to_the_centre": [{"ligand": "OMe", "count": 1, "distances_Å": {"Mg–O": 1.773}, "bond_order": 0.27, "relaxed_force_constant_N_per_m": 330, "ligand's_intrinsic_charge_e": -0.93}], "centre's_charge_e": {"intrinsic": 0.94, "Bader": 0.9}, "centre's_intrinsic_spin_population": 0.93, "dipole_moment_D": 1.71, "highest_filled_level_eV": -5.44, "orbital_gap_eV": 3.14, "zero_point_energy_kJ_per_mol": 106.9, "entropy_at_298_K_J_per_mol_K": 277, "strongest_harmonic_infrared_bands_[cm⁻¹,km/mol]": [[598, 38], [1264, 357], [1483, 16], [2962, 166], [3009, 140]], "atoms_Å": "Mg 0.000 0.000 0.000; C 0.079 1.601 -2.709; O 0.044 0.903 -1.525; H -0.117 2.672 -2.559; H 1.058 1.520 -3.203; H -0.672 1.233 -3.423"}}, {"species": "OMe", "name": "methoxyl radical", "formula": "CH3O", "smiles": "C[O]", "spin": "doublet", "⟨S²⟩_in_ωB97M-V": 0.754}], "run_times": ["search over shapes, conformers and spins, with the learned potential OrbMol-v2, 3 runs (5 to 11 atoms): 16 to 57 s each on 4 vCPUs (AMD EPYC).", "PBE0-D3(BJ) relaxations and vibrations, in our DFT code, 3 runs (5 to 11 atoms): 26 to 64 s each on 4 vCPUs (AMD EPYC).", "single points in four functionals, with PBE0's charges and bond orders, in our DFT code, 3 runs (5 to 11 atoms): 17 to 51 s each on 4 vCPUs (AMD EPYC, Intel Xeon).", "CCSD(T) in a triple-zeta basis, and MP2 in a quadruple-zeta one, in our DFT code (11 atoms): 44 s on 8 vCPUs (AMD EPYC).", "CCSD(T) in a triple-zeta basis, and MP2 in a quadruple-zeta one, in our DFT code, 2 runs (5 to 6 atoms): 16 to 35 s each on 4 vCPUs (AMD EPYC).", "PBE0-D3(BJ) single points of the two unrelaxed fragments, in our DFT code (5 atoms): 8 s on 4 vCPUs (AMD EPYC)."]}